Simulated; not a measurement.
{"layers_of": "CH3O", "formula": "CH3O", "series": "Only the coverage changes.", "face": "NiSi₂(111)", "about": "Part of a network of reactions for the thermal atomic layer deposition of NiSi2 on itself. The slab was cut from the crystal at rev-vdW-DF2's lattice (a = 5.437 Å), and is 10.9 Å thick, with its lowest 50% of atoms held and Si outermost. In rev-vdW-DF2 it had the lowest surface energy of 18 endings of 9 low-index faces that aren't polar, each in its smallest cell, at chemical potentials midway between those of the film's equilibria with its two neighbouring solids. In rev-vdW-DF2's tests of this slab with Cl, CO and an adatom, a finer k-mesh than the energies' moved an energy of adsorption by up to 0.02 eV (2.5%), a wider cell (where the site was the same) by 0.009 eV (1.1%), and more held layers by 0.01 eV (1.2%), where the percentages are of those energies' mean size.", "method": "Plane-wave PAW DFT in our DFT code. rev-vdW-DF2 made the structures and vibrations, from starts that learned potentials proposed, and r²SCAN+rVV10, optB88-vdW and RPBE are single points on those structures. optB88-vdW is close kin to rev-vdW-DF2, so their agreement shows little. RPBE has no dispersion, so it binds large fragments too weakly, to the slab and to each other. A star marks what is adsorbed. Energies are electronic, with no zero-point energy unless they say so. PET-MAD ran with D3 dispersion. The slab is Ni36Si72, with its lowest 54 atoms held, in a cell of 1.15 nm² by 27.5 Å, with a dipole correction. Its k-mesh is 2×2 shifted for structures and 3×3 shifted for energies, which are extrapolated from a Gaussian smearing of 0.2 eV. Each energy had a search for lower electronic states. rev-vdW-DF2's also tested for a magnet, and the other methods have spin only where it found one. Each layer is the lowest that was found with every copy whole and touching the slab, and with no atom of the slab over about 1.8 Å from its site. It has to repeat with the cell, so an order that doesn't fit is missed. Copies may not come within bonding distance, of about 1.25 single bonds, except by metal, Si or B atoms, or as bare P. Nothing here tests a layer against breaking up, or against a compound of the film.", "known_errors": ["Against 9 binding energies of H, O and small molecules on Ru, Rh and Ir, derived from measurements, the mean absolute error was 0.33 eV (29% of the mean size) in rev-vdW-DF2, 0.49 (43%) in r²SCAN+rVV10, 0.33 (29%) in optB88-vdW and 0.29 (25%) in RPBE. In rev-vdW-DF2, all of them were too strong. RPBE's error is mostly that of NH₃ and two alkanes, which it binds too weakly or not at all. In rev-vdW-DF2, 7 differences between them of over 0.2 eV (0.61 on average) were 25% off, and 100% had the right sign. So rev-vdW-DF2 missed our pass mark (0.2 eV and 25%, with differences under 50% off and 85% right in sign). Trends between faces are barely tested. No measured case had a halogen, a precursor or a large ligand, or was on Mo or a compound.", "Against the 7 densest layers seen in vacuum on Ru and Rh, the mean absolute error was 0.10 of a layer (17% of the mean size) in rev-vdW-DF2, 0.14 (23%) in r²SCAN+rVV10, 0.10 (17%) in optB88-vdW and 0.08 (14%) in RPBE. Ours end where one more molecule binds by under 30 kT, partly at assumed temperatures, and Cl's and Br's were 56% and 31% too dense in rev-vdW-DF2, though slow sticking may limit the measured ones. Against 2 measured falls of binding with coverage on Ru, the mean absolute error was 0.18 eV (41% of the mean size) in rev-vdW-DF2, 0.15 (34%) in r²SCAN+rVV10, 0.18 (40%) in optB88-vdW and 0.07 (16%) in RPBE. So rev-vdW-DF2 met our pass mark (20% in the layers, and 0.2 eV and 50% in the falls). No measured case was of a large ligand, or on Mo or a compound.", "For 42 random fragments and faces, a search twice as long from another seed differed by 0.010 eV a copy on average over 216 counts (4% of their mean change with coverage), and 0.24 at worst, where no atom of the slab had moved by over 0.8 Å. Where one had, it was 0.037 eV a copy on average over 69 counts (11% of their mean change with coverage), and 0.23 at worst.", "In 54 random cases with no spin in the narrower cells, VASP's r²SCAN+rVV10 gave the changes in a copy's mean energy with coverage within 0.011 eV of this program's on average (2.4% of their mean size), and 0.05 eV at worst."], "search": "At each count the learned potential PET-MAD began 80 to 112 relaxations, of ordered and random arrangements and of changes to the lowest. Another learned potential also ranked the lowest, with short anneals. DFT relaxed up to 4 of each count, and a lower one may exist.", "reaction": "CH4(g) + H2O(g) → CH3O* + 1.5 H2(g)", "how_to_read": "A further copy's energy is the mean for those added since the row before. Structures have z from the clean slab's highest atom, and leave out H. Distances between copies leave out H. Only the last listed copy vibrates, with everything else still, and it needn't be a typical one.", "clean_face_in_rev-vdW-DF2": {"sides_Å": [[11.53, 0.0], [-5.77, 9.99]], "repeats_of_its_smallest_cell": 9, "work_function_eV": 4.74, "highest_atoms_Å": "Si 0.06 2.19 -1.44; Si -1.87 5.52 -1.44; Si -3.79 8.85 -1.44; Si 3.90 2.19 -1.44; Si 1.98 5.52 -1.44; Si 0.06 8.85 -1.44; Si 7.75 2.19 -1.44; Si 5.82 5.52 -1.44; Si 3.90 8.85 -1.44; Ni 1.98 1.08 -0.72; Ni 0.06 4.41 -0.73; Ni -1.87 7.74 -0.72; Ni 5.82 1.08 -0.72; Ni 3.90 4.41 -0.72; Ni 1.98 7.74 -0.72; Ni 9.67 1.08 -0.72; Ni 7.75 4.41 -0.72; Ni 5.82 7.74 -0.72; Si 5.82 9.96 0.00; Si 9.67 3.30 0.00; Si 7.75 6.63 0.00; Si -1.87 9.96 0.00; Si 1.98 3.30 0.00; Si 0.06 6.63 0.00; Si 1.98 9.96 0.00; Si 5.82 3.30 0.00; Si 3.90 6.63 0.00"}, "layers": [{"copies": 1, "per_nm²": 0.9, "each_further_copy_eV": {"rev-vdW-DF2": -0.14, "r²SCAN+rVV10": -0.17, "optB88-vdW": -0.26, "RPBE": 0.43, "range": "0.69 eV, 276% of their mean size (0.12 eV without RPBE)", "signs": "differ, but only by RPBE's"}, "in_rev-vdW-DF2": {"copies_by_their_bonds": {"O to 1 Si": 1}, "bonds_to_the_slab_Å": {"O–Si": "1.65"}, "mean_bader_charge_e": -0.8, "work_function_eV": 4.56, "largest_move_of_a_slab_atom_Å": 0.07, "the_last_copy's_wavenumbers_cm-1": "71 88 101 148 236 544 1032 1130 1149 1418 1436 1438 2900 2955 3021", "structure_Å": "C 3.90 7.66 2.61; O 3.89 6.54 1.72"}}, {"copies": 3, "per_nm²": 2.6, "each_further_copy_eV": {"rev-vdW-DF2": -0.12, "r²SCAN+rVV10": -0.13, "optB88-vdW": -0.25, "RPBE": 0.46, "range": "0.71 eV, 296% of their mean size (0.13 eV without RPBE)", "signs": "differ, but only by RPBE's"}, "mean_of_all_copies_eV": {"rev-vdW-DF2": -0.13, "r²SCAN+rVV10": -0.14, "optB88-vdW": -0.25, "RPBE": 0.45}, "in_rev-vdW-DF2": {"copies_by_their_bonds": {"O to 1 Si": 3}, "bonds_to_the_slab_Å": {"O–Si": "1.66"}, "to_the_nearest_other_copy_Å": "3.71 to 3.73", "mean_bader_charge_e": -0.8, "work_function_eV": 4.31, "largest_move_of_a_slab_atom_Å": 0.1, "the_last_copy's_wavenumbers_cm-1": "67 87 102 152 238 546 1028 1131 1150 1415 1435 1439 2900 2961 3015", "structure_Å": "C 6.84 -0.42 2.63; O 7.85 0.06 1.74; C 5.88 4.32 2.63; O 5.82 3.19 1.75; C -0.12 0.96 2.63; O 0.02 -0.15 1.74"}}, {"copies": 5, "per_nm²": 4.3, "each_further_copy_eV": {"rev-vdW-DF2": 0.0, "r²SCAN+rVV10": 0.04, "optB88-vdW": -0.16, "RPBE": 0.69, "range": "0.85 eV, 382% of their mean size (0.20 eV without RPBE)", "signs": "differ"}, "mean_of_all_copies_eV": {"rev-vdW-DF2": -0.08, "r²SCAN+rVV10": -0.07, "optB88-vdW": -0.22, "RPBE": 0.54}, "in_rev-vdW-DF2": {"copies_by_their_bonds": {"O to 1 Si": 5}, "bonds_to_the_slab_Å": {"O–Si": "1.65 to 1.67"}, "to_the_nearest_other_copy_Å": "3.43 to 3.50", "mean_bader_charge_e": -0.8, "work_function_eV": 4.16, "largest_move_of_a_slab_atom_Å": 0.14, "the_last_copy's_wavenumbers_cm-1": "101 114 131 154 239 534 1014 1137 1154 1422 1447 1448 2925 2997 3005", "structure_Å": "C 0.48 0.78 2.73; O 0.12 -0.21 1.76; C 6.42 2.59 2.72; O 5.64 3.33 1.78; C -1.44 4.27 2.68; O -1.81 3.21 1.80; C -1.24 9.20 2.65; O -2.01 10.02 1.76; C 6.75 6.59 2.69; O 7.84 6.76 1.77"}}, {"copies": 7, "per_nm²": 6.1, "each_further_copy_eV": {"rev-vdW-DF2": 0.1, "r²SCAN+rVV10": 0.12, "optB88-vdW": -0.06, "RPBE": 0.86, "range": "0.92 eV, 323% of their mean size (0.18 eV without RPBE)", "signs": "differ"}, "mean_of_all_copies_eV": {"rev-vdW-DF2": -0.03, "r²SCAN+rVV10": -0.02, "optB88-vdW": -0.17, "RPBE": 0.63}, "in_rev-vdW-DF2": {"copies_by_their_bonds": {"O to 1 Si": 7}, "bonds_to_the_slab_Å": {"O–Si": "1.66 to 1.67"}, "to_the_nearest_other_copy_Å": "3.19 to 3.39", "mean_bader_charge_e": -0.8, "work_function_eV": 4.0, "largest_move_of_a_slab_atom_Å": 0.14, "the_last_copy's_wavenumbers_cm-1": "79 104 126 148 237 530 1025 1135 1155 1421 1438 1452 2903 2981 3014", "structure_Å": "C 6.90 6.65 2.78; O 7.94 6.67 1.79; C 3.37 7.46 2.70; O 3.78 6.45 1.77; C -1.25 9.43 2.73; O -2.04 10.13 1.77; C 6.82 2.82 2.60; O 5.81 3.38 1.77; C 2.79 3.34 2.77; O 1.77 3.41 1.75; C -0.43 5.75 2.70; O 0.22 6.62 1.77; C 11.27 0.87 2.71; O 11.55 -0.18 1.79"}}, {"copies": 8, "per_nm²": 6.9, "each_further_copy_eV": {"rev-vdW-DF2": 0.27, "r²SCAN+rVV10": 0.24, "optB88-vdW": 0.09, "RPBE": 1.21, "range": "1.12 eV, 248% of their mean size (0.18 eV without RPBE)", "signs": "agree"}, "mean_of_all_copies_eV": {"rev-vdW-DF2": 0.01, "r²SCAN+rVV10": 0.02, "optB88-vdW": -0.14, "RPBE": 0.71}, "in_rev-vdW-DF2": {"copies_by_their_bonds": {"O to 1 Si": 8}, "bonds_to_the_slab_Å": {"O–Si": "1.66 to 1.67"}, "to_the_nearest_other_copy_Å": "3.14 to 3.37", "mean_bader_charge_e": -0.8, "work_function_eV": 3.92, "largest_move_of_a_slab_atom_Å": 0.13, "the_last_copy's_wavenumbers_cm-1": "112 131 141 184 228 523 1024 1144 1158 1426 1442 1448 2926 2997 3016", "structure_Å": "C -1.36 9.30 2.77; O -1.95 10.13 1.76; C 4.36 7.29 2.77; O 3.95 6.37 1.75; C 4.85 3.26 2.71; O 5.93 3.41 1.78; C -4.92 10.00 2.77; O -5.93 10.12 1.77; C 0.90 6.45 2.72; O -0.15 6.56 1.76; C 7.98 0.74 2.76; O 7.70 -0.27 1.77; C -0.86 3.30 2.70; O -1.93 3.40 1.77; C 8.09 5.95 2.79; O 7.58 6.82 1.77"}}, {"copies": 9, "per_nm²": 7.8, "each_further_copy_eV": {"rev-vdW-DF2": 0.3, "r²SCAN+rVV10": 0.22, "optB88-vdW": 0.12, "RPBE": 1.33, "range": "1.21 eV, 246% of their mean size (0.18 eV without RPBE)", "signs": "agree"}, "mean_of_all_copies_eV": {"rev-vdW-DF2": 0.04, "r²SCAN+rVV10": 0.04, "optB88-vdW": -0.11, "RPBE": 0.77}, "in_rev-vdW-DF2": {"copies_by_their_bonds": {"O to 1 Si": 9}, "bonds_to_the_slab_Å": {"O–Si": "1.66 to 1.67"}, "to_the_nearest_other_copy_Å": "3.11 to 3.21", "mean_bader_charge_e": -0.8, "work_function_eV": 3.83, "largest_move_of_a_slab_atom_Å": 0.12, "the_last_copy's_wavenumbers_cm-1": "131 139 154 174 224 526 1027 1140 1158 1419 1443 1449 2931 3000 3028", "structure_Å": "C 8.16 0.72 2.75; O 7.72 -0.21 1.76; C -2.99 6.65 2.76; O -3.99 6.81 1.76; C 0.86 -0.01 2.76; O -0.15 0.15 1.76; C 0.44 7.27 2.79; O 0.10 6.34 1.76; C 6.24 4.05 2.75; O 5.79 3.12 1.76; C 4.28 0.61 2.79; O 3.95 -0.32 1.76; C 4.31 7.38 2.75; O 3.87 6.45 1.76; C 2.36 3.94 2.79; O 2.03 3.01 1.76; C -1.06 3.32 2.76; O -2.07 3.48 1.76"}}, {"copies": 10, "per_nm²": 8.7, "mean_of_all_copies_eV": {"rev-vdW-DF2": 0.18, "r²SCAN+rVV10": 0.18, "optB88-vdW": 0.03, "RPBE": 0.98}, "in_rev-vdW-DF2": {"copies_by_their_bonds": {"O to 1 Si": 9, "O to 1 Ni and 1 Si": 1}, "bonds_to_the_slab_Å": {"O–Ni": "2.13", "O–Si": "1.66 to 1.72"}, "to_the_nearest_other_copy_Å": "2.64 to 3.28", "mean_bader_charge_e": -0.8, "work_function_eV": 3.61, "largest_move_of_a_slab_atom_Å": 0.84, "the_last_copy_is_bonded": "O to 1 Ni and 1 Si", "the_last_copy's_wavenumbers_cm-1": "156 200 259 328 393 537 976 1129 1161 1416 1444 1460 2966 3042 3124", "structure_Å": "C 6.26 4.06 2.76; O 5.97 3.03 1.81; C 4.34 7.28 2.78; O 4.02 6.40 1.71; C 0.64 0.17 2.69; O -0.20 -0.24 1.63; C -1.21 4.60 3.26; O -2.03 4.63 2.09; C 2.82 3.64 2.81; O 1.77 3.40 1.86; C -3.28 7.07 2.91; O -4.11 6.96 1.75; C 6.98 -0.10 2.71; O 7.86 -0.45 1.65; C 3.92 0.59 2.86; O 3.83 -0.34 1.78; C 1.03 6.72 2.62; O -0.05 6.97 1.73; C 9.48 1.82 2.45; O 9.74 2.21 1.09"}}, {"copies": 11, "per_nm²": 9.5, "mean_of_all_copies_eV": {"rev-vdW-DF2": 0.29, "r²SCAN+rVV10": 0.27, "optB88-vdW": 0.13, "RPBE": 1.14}, "in_rev-vdW-DF2": {"copies_by_their_bonds": {"O to 1 Si": 9, "O to 1 Ni and 1 Si": 2}, "bonds_to_the_slab_Å": {"O–Ni": "2.13 to 2.14", "O–Si": "1.65 to 1.72"}, "to_the_nearest_other_copy_Å": "2.59 to 3.17", "mean_bader_charge_e": -0.8, "work_function_eV": 3.32, "largest_move_of_a_slab_atom_Å": 1.43, "the_last_copy_is_bonded": "O to 1 Si", "the_last_copy's_wavenumbers_cm-1": "116 169 211 221 339 522 1085 1152 1157 1429 1433 1469 2914 2963 3088", "structure_Å": "C 2.72 10.37 2.83; O 2.12 9.64 1.76; C 4.45 4.43 2.32; O 4.48 3.55 1.19; C -5.04 9.63 2.78; O -5.83 10.24 1.76; C -3.23 6.90 2.88; O -4.12 6.75 1.78; C 7.55 4.00 2.53; O 7.08 3.57 1.25; C 0.75 6.56 2.78; O -0.10 6.28 1.67; C 2.08 2.61 2.72; O 1.76 3.52 1.67; C -1.04 9.16 2.54; O -1.99 9.93 1.78; C 5.49 1.83 4.01; O 5.84 1.79 2.66; C 10.55 3.46 2.88; O 9.89 2.99 1.73; C 4.09 7.45 2.74; O 3.44 6.89 1.62"}}, {"copies": 13, "per_nm²": 11.3, "mean_of_all_copies_eV": {"rev-vdW-DF2": 0.56, "r²SCAN+rVV10": 0.54, "optB88-vdW": 0.4, "RPBE": 1.5}, "in_rev-vdW-DF2": {"copies_by_their_bonds": {"O to 1 Si": 10, "O to 1 Ni and 1 Si": 3}, "bonds_to_the_slab_Å": {"O–Ni": "2.08 to 2.17", "O–Si": "1.66 to 1.72"}, "to_the_nearest_other_copy_Å": "2.57 to 2.98", "mean_bader_charge_e": -0.8, "work_function_eV": 2.89, "largest_move_of_a_slab_atom_Å": 1.57, "the_last_copy_is_bonded": "O to 1 Ni and 1 Si", "the_last_copy's_wavenumbers_cm-1": "235 287 310 369 424 584 1008 1166 1210 1431 1457 1465 2987 3065 3094", "structure_Å": "C 4.58 7.11 2.67; O 4.25 6.33 1.55; C 0.37 -0.06 2.84; O -0.39 -0.06 1.66; C -0.62 8.88 2.05; O -1.75 8.91 1.15; C -0.98 5.46 3.28; O -1.19 5.95 1.97; C 4.20 3.95 2.87; O 4.58 3.55 1.56; C 3.43 0.61 3.63; O 3.43 1.14 2.32; C 1.58 6.76 2.38; O 1.13 6.80 1.03; C -2.10 2.32 2.52; O -1.62 3.30 1.61; C 8.06 -0.33 3.19; O 8.19 -0.43 1.79; C 1.24 3.01 2.68; O 1.70 3.81 1.60; C 6.39 2.12 4.21; O 6.18 1.81 2.85; C 8.00 7.27 2.93; O 7.42 7.30 1.64; C 7.31 4.52 2.19; O 7.13 3.58 1.13"}}, {"copies": 14, "per_nm²": 12.2, "mean_of_all_copies_eV": {"rev-vdW-DF2": 0.78, "r²SCAN+rVV10": 0.77, "optB88-vdW": 0.62, "RPBE": 1.77}, "in_rev-vdW-DF2": {"copies_by_their_bonds": {"O to 1 Si": 10, "O to 1 Ni and 1 Si": 4}, "bonds_to_the_slab_Å": {"O–Ni": "2.01 to 2.15", "O–Si": "1.66 to 1.72"}, "to_the_nearest_other_copy_Å": "2.54 to 2.72", "mean_bader_charge_e": -0.8, "work_function_eV": 2.71, "largest_move_of_a_slab_atom_Å": 1.52, "the_last_copy_is_bonded": "O to 1 Si", "the_last_copy's_wavenumbers_cm-1": "198 255 283 331 391 436 1077 1124 1147 1441 1464 1472 2950 2990 3067", "structure_Å": "C -2.80 4.02 4.17; O -2.92 4.28 2.79; C 1.65 9.01 2.69; O 2.34 9.56 1.60; C 2.19 3.24 3.21; O 2.65 3.24 1.89; C 7.62 6.74 3.15; O 7.59 6.95 1.76; C 9.41 1.42 2.88; O 9.20 1.99 1.59; C 3.92 0.65 3.69; O 3.93 0.90 2.31; C 5.29 4.32 3.35; O 5.75 4.77 2.10; C 1.03 0.23 2.45; O -0.02 0.24 1.51; C 5.02 7.74 2.31; O 4.76 7.31 0.97; C 6.46 2.00 2.25; O 5.72 2.36 1.08; C -0.25 6.09 3.02; O 0.34 6.38 1.77; C -1.68 8.25 2.12; O -2.18 8.80 0.92; C -0.16 3.52 1.95; O -1.04 4.08 0.99; C 2.80 6.37 3.67; O 2.97 6.00 2.32"}}], "denser_layers": "The search stopped once further copies bound over 3.5 eV more weakly than a lone one on PET-MAD. ", "lower_structures": ["In rev-vdW-DF2, with 14 in the cell, a start in which one of the slab's atoms left its site ended 0.39 eV a cell lower, so that layer is at best metastable."], "whether_the_methods_agree_on_further_copies": {"margin_eV": 0.05, "on_each_member's_sign": {"agree": 2, "disagree": 4}, "on_each_pair's_order": {"agree": 13, "disagree": 0, "too_close_to_tell": 2}}, "doubts": ["Some of these results are doubtful; see the notes after them."], "notes_on_the_results": {"doubts": ["With 10, 11, 13, 14 in the cell, atoms of the slab move by up to 1.6 Å, which the listed structures don't show. So those energies include a lifting of atoms or a rebuilding of the face, which wasn't searched for itself. They can lie several eV a cell above the lowest, so no further copy's energy is listed between such a row and the next."]}, "run_times": ["a search for a fragment's layers with the learned potential PET-MAD (183 atoms): 9,700 s on 16 vCPUs (AMD EPYC).", "anneals by molecular dynamics, and relaxations with a learned potential, and not DFT, 10 runs (113 to 178 atoms): 118 to 142 s each on one shared H100.", "relaxations with a learned potential, and not DFT, 10 runs (113 to 178 atoms): 2 to 4 s each on one shared H100.", "rev-vdW-DF2 relaxation of a slab in our DFT code, 42 runs (108 to 178 atoms): 33 to 353 s each on 16 vCPUs (AMD EPYC).", "rev-vdW-DF2 single point on a slab in our DFT code, with a search for lower electronic states, 12 runs (108 to 178 atoms): 26 to 594 s each on 16 vCPUs (AMD EPYC).", "r²SCAN+rVV10 single point on a slab in our DFT code, with a search for lower electronic states, 11 runs (108 to 178 atoms): 128 to 314 s each on 16 vCPUs (AMD EPYC).", "optB88-vdW single point on a slab in our DFT code, with a search for lower electronic states, 11 runs (108 to 178 atoms): 47 to 107 s each on 16 vCPUs (AMD EPYC).", "RPBE single point on a slab in our DFT code, with a search for lower electronic states, 11 runs (108 to 178 atoms): 45 to 116 s each on 16 vCPUs (AMD EPYC, Intel Xeon).", "rev-vdW-DF2 force constants of an adsorbate by finite differences in our DFT code, 10 runs (113 to 178 atoms): 663 to 828 s each on 16 vCPUs (AMD EPYC)."]}